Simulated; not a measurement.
{"formula": "Mg2ZnSb2", "space_group": "P3m1", "property": "phonon spectrum", "method": {"name": "harmonic phonons by finite displacements in r²SCAN", "program": "The DFT code for the forces and phonopy 4.13 for the interpolation, with our own scripts for the force constants and sums", "known_error": "In our tests of r²SCAN on insulators without moments, the highest optical frequency at Γ, without any longitudinal shift, was typically 1.3% from the measured one (91 crystals) and the entropy at 298 K 1.2% (62), with nine in ten within about 6 and 4%, but one soft polar mode was 30% too low."}, "notes": ["The force constants are from frozen waves at 4 distinct wavevectors, on a superlattice that is at least 8 Å across. The softest waves were calculated again with more k-points.", "On a superlattice under 10 Å across the displacements may be off by 5% or more, since it has few of the long waves on which they rest.", "The sums over the modes are given whether or not the crystal survives to each temperature, and leave out anharmonicity and thermal expansion.", "An instability between the calculated wavevectors could be missed, as could a weak one to a uniform strain.", "The Debye temperature is that of a Debye spectrum with the same mean frequency, and can lie far from the usual one, which rests on the sound waves.", "The dispersion's lines are in the reciprocal axes of the conventional cell, and run from Γ up to the wave that doubles the primitive cell. A point with * is interpolated, which is least sure for the lowest branches, and can make a real mode imaginary. On a superlattice under 10 Å across, a low mode with * can be off by half or more, as one was in our test of HfVGe. Without the LO–TO splitting, its longitudinal modes may be too low at ζ = 0, and any interpolated point is less sure.", "The values leave out spin–orbit coupling.", "The remaining notes are on the crystal's structure and ground state.", "With spin–orbit coupling a gap in r²SCAN is usually too narrow, so it needn't be nearer the real one than the gap without."], "caution": "Some of these results are doubtful; see the notes after them.", "structure": {"cell": {"a": 4.437, "c": 7.246}, "sites": [["Mg", "1a", 0, 0, 0], ["Mg", "1b", "1/3", "2/3", 0.3668], ["Zn", "1c", "2/3", "1/3", 0.7526], ["Sb", "1a", 0, 0, 0.6124], ["Sb", "1c", "2/3", "1/3", 0.1493]], "relaxed_in": "r²SCAN", "starting_structure": "a calculated one from the Materials Project"}, "values": {"has_imaginary_modes": false, "highest_frequency_cm-1": 277, "optical_frequencies_at_gamma_cm-1": [61, 61, 112, 126, 131, 131, 140, 140, 173, 242, 242, 275], "frequencies_at_zone_boundary_cm-1": {"L": [27, 42, 73, 74, 82, 110, 124, 128, 134, 136, 148, 176, 243, 255, 276], "A": [29, 29, 44, 44, 78, 108, 128, 130, 130, 150, 150, 218, 243, 243, 276], "M": [31, 47, 57, 77, 80, 110, 123, 129, 138, 144, 149, 183, 244, 254, 266]}, "dispersion_cm-1": {"(ζ, 0, 0)": {"ζ = 0": [0, 0, 0, 61, 61, 112, 126, 131, 131, 140, 140, 173, 242, 242, 275], "ζ = 1/8*": [14, 17, 42, 63, 72, 111, 120, 132, 134, 138, 145, 170, 243, 246, 271], "ζ = 1/4*": [25, 36, 62, 69, 88, 108, 117, 130, 134, 140, 155, 165, 244, 254, 262], "ζ = 3/8*": [30, 51, 53, 76, 85, 109, 126, 129, 130, 146, 148, 177, 244, 256, 263], "ζ = 1/2": [31, 47, 57, 77, 80, 110, 123, 129, 138, 144, 149, 183, 244, 254, 266]}, "(ζ, ζ, 0)": {"ζ = 0": [0, 0, 0, 61, 61, 112, 126, 131, 131, 140, 140, 173, 242, 242, 275], "ζ = 1/6*": [34, 41, 65, 78, 86, 106, 117, 129, 131, 149, 159, 160, 246, 255, 260], "ζ = 1/4*": [49, 53, 70, 79, 93, 106, 119, 125, 130, 148, 160, 168, 248, 254, 260], "ζ = 1/3*": [50, 62, 71, 79, 100, 110, 115, 126, 128, 152, 161, 165, 249, 253, 261], "ζ = 1/2": [31, 47, 57, 77, 80, 110, 123, 129, 138, 144, 149, 183, 244, 254, 266]}, "(0, 0, ζ)": {"ζ = 0": [0, 0, 0, 61, 61, 112, 126, 131, 131, 140, 140, 173, 242, 242, 275], "ζ = 1/8*": [9, 9, 27, 59, 59, 114, 126, 131, 131, 141, 141, 179, 242, 242, 275], "ζ = 1/4*": [18, 18, 51, 54, 54, 115, 126, 131, 131, 145, 145, 195, 243, 243, 276], "ζ = 3/8*": [25, 25, 47, 47, 70, 111, 127, 130, 130, 148, 148, 211, 243, 243, 276], "ζ = 1/2": [29, 29, 44, 44, 78, 108, 128, 130, 130, 150, 150, 218, 243, 243, 276]}}, "density_of_states": {"bin_width_cm-1": 20, "percent_of_modes": [0, 5, 9, 11, 7, 11, 16, 12, 6, 1, 0, 0, 14, 6]}, "mean_frequency_cm-1": 135, "mean_frequency_by_element_cm-1": {"Mg": 186, "Zn": 110, "Sb": 97}, "debye_temperature_of_the_mean_frequency_K": 260, "widest_gap_cm-1": 24, "branch_groups": [{"branches": 12, "range_cm-1": [0, 218], "kinetic_energy_percent": {"Sb": 47, "Mg": 28, "Zn": 25}}, {"branches": 3, "range_cm-1": [242, 277], "kinetic_energy_percent": {"Mg": 86, "Sb": 12}}], "zero_point_energy_meV_per_atom": 25.2, "vibrational_free_energy_meV_per_atom": {"50 K": 24, "100 K": 18, "200 K": -7, "298 K": -43, "600 K": -199, "1000 K": -464}, "vibrational_entropy_J_per_K_mol_atoms": {"50 K": 6.6, "100 K": 16.5, "200 K": 30.8, "298 K": 40.1, "600 K": 57.2, "1000 K": 69.8}, "isochoric_heat_capacity_J_per_K_mol_atoms": {"50 K": 10.3, "100 K": 18.0, "200 K": 22.7, "298 K": 23.9, "600 K": 24.7, "1000 K": 24.8}, "isochoric_specific_heat_at_298_K_J_per_g_K": 0.334, "mean_on_site_force_constant_N_per_m": {"Mg": 56, "Zn": 53, "Sb": 89}, "rms_displacement_along_one_axis_at_298_K_Å": {"Mg": 0.149, "Zn": 0.145, "Sb": 0.131}, "rms_displacement_along_one_axis_at_0_K_Å": {"Mg": 0.069, "Zn": 0.054, "Sb": 0.044}, "rms_displacement_by_axis_at_298_K_Å": {"Mg": {"c": 0.137, "perpendicular to c": 0.155}, "Zn": {"c": 0.157, "perpendicular to c": 0.139}, "Sb": {"c": 0.117, "perpendicular to c": 0.138}}}, "ground_state": {"method": "r²SCAN", "program": "dft", "energy_above_hull_meV_per_atom": 19, "magnetic_order": "none"}, "notes_on_the_results": {"notes": ["With so small a gap the electrons are smeared by 0.15 eV, as a metal's are, which can put some of them across it.", "The band gap in r²SCAN is too small for Born charges, so the LO–TO splitting is left out near Γ, and the top of each band of modes may be too low. So may the highest frequency, and any gap between the bands may be too wide or not be real.", "The zone's boundary is listed only where a wave doubles the cell. The softest mode there has 67% of its kinetic energy on Sb, 19% on Zn and 14% on Mg, and moves the atoms mostly perpendicular to c.", "The remaining notes are on the crystal's structure and ground state.", "Learned potentials relaxed some other structures of this formula and put them higher, and DFT didn't calculate them, so one may still be lower.", "In r²SCAN, a gap as narrow as this crystal's is often half the real one, or less."]}, "run_times": {"this_property": ["r²SCAN single point, 51 runs: from 13 s (5 atoms, 864 k-points) to 92 s (10 atoms, 1,280 k-points) on 16 vCPUs (AMD EPYC), summing to 31 min.", "r²SCAN single point (5 atoms, 2,560 k-points): 41 s on 4 vCPUs (AMD EPYC).", "phonopy, phonon spectrum and thermal properties from given force constants (5 atoms): 1 s on 4 vCPUs (AMD EPYC).", "phonopy, phonon density of states from given force constants (5 atoms): 1 s on 4 vCPUs (AMD EPYC).", "phonopy, phonon dispersion from given force constants (5 atoms): 1 s on 4 vCPUs (AMD EPYC).", "Together these used 8.3 vCPU-hours."]}}